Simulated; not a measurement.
{"series": "The Au adatom on AuAl2 (fluorite)", "what_changes": "the face", "about": "These values are gathered from the members' own records, and the series may have further members that aren't given here. A pair of members is compared in the methods that have both. The methods disagree on it if two put it in opposite orders, each by more than any stated margin, and it's otherwise too close to tell if one is within that margin. Signs are counted likewise. A percentage is null where the mean size is within the margin. Agreement between methods doesn't show that they're right.", "quantities": [{"quantity": "its migration barrier in the easiest direction, in eV", "methods_and_checks": ["Plane-wave DFT, on the structures of each member's meta-GGA, which began from a learned potential's search. PBEsol and RPBE are single points. A migration barrier is the highest saddle of the lowest route found on which the defect advances without end, over the lowest form that has the same atoms, which needn't lie on that route. The faces are bare and relaxed, and are ideal cuts unless a note says otherwise. A plane's energy here is the mean of an ideal cut's two sides, so a single face of another plane can be lower. This method missed its lab check. The main method differed from 11 measured barriers of a metal's own adatom, on faces of Al, Cu, Ir, Rh and W, by 22% on average (9 too high), and gave no value for 1 more. Our limit for passing is 20%. Vacancies, formation energies and compounds' faces are unchecked."], "members": [{"member": "(100)", "note": "Its cell has 80 sites. In r²SCAN the Au adatom on (100) rests at 0 K as Al vacancy, Al adatom and Au adatom, which is 0.13 eV lower, and its barrier counts from there. From the route's own lowest form its barrier is 1.04 eV in r²SCAN. In r²SCAN the Al adatom on (100) forms for under 0.15 eV, so in equilibrium this face wouldn't stay as it was cut. In r²SCAN the Au adatom on (100) forms for under 0.15 eV, so in equilibrium this face wouldn't stay as it was cut.", "r²SCAN": 1.18, "PBEsol": 1.12, "RPBE": 0.84}, {"member": "(110)", "note": "Its cell has 60 sites. Its lowest form, or one on its route, disturbs atoms half a cell apart, and so feels its own image. A larger cell could change its energies by more than in our tests. A repeat in a wider cell, of 90 sites, gave no result, since even without the defect it has an unstable mode, which may be an error of the k-points or the functional. In r²SCAN the Al adatom on (110) forms for under 0.15 eV, so in equilibrium this face wouldn't stay as it was cut. In r²SCAN the Au adatom on (110) forms for under 0.15 eV, so in equilibrium this face wouldn't stay as it was cut.", "r²SCAN": 0.65, "PBEsol": 0.92, "RPBE": 0.37}, {"member": "(111)", "note": "Its cell has 81 sites. In r²SCAN the Al adatom on (111) forms for under 0.15 eV, so in equilibrium this face wouldn't stay as it was cut.", "r²SCAN": 0.83, "PBEsol": 1.0, "RPBE": 0.57}], "agreement": {"margin": 0.05, "all methods": {"on_each_member's_sign": {"agree": 3, "disagree": 0}, "on_each_pair's_order": {"agree": 3, "disagree": 0}}, "PBEsol against r²SCAN": {"on_each_member's_sign": {"agree": 3, "disagree": 0}, "on_each_pair's_order": {"agree": 3, "disagree": 0}, "mean_difference": 0.127, "mean_absolute_difference_as_percent_of_the_mean_size": 18.8, "mean_absolute_difference_in_changes_between_members_as_percent_of_their_mean_size": 62.3}, "RPBE against r²SCAN": {"on_each_member's_sign": {"agree": 3, "disagree": 0}, "on_each_pair's_order": {"agree": 3, "disagree": 0}, "mean_difference": -0.293, "mean_absolute_difference_as_percent_of_the_mean_size": 33.1, "mean_absolute_difference_in_changes_between_members_as_percent_of_their_mean_size": 15.1}}}]}